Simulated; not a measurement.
{"formula": "AgCdInSe3", "space_group": "Cm", "property": "point defect", "of": {"defect": "interstitial H"}, "method": {"name": "r²SCAN+rVV10 supercell at one k-point, searched from several starting structures in PBEsol, corrected for its size, and set against HSE06's band edges", "program": "VASP 6.6.1, with our DFT code for the band edges and the permittivity, and pydefect 0.10.1 for the correction", "known_error": "Hydrogen's levels were 0.07 eV from measured ones on average in eight semiconductors; formation energies were 0.5 eV off for Schottky and Frenkel pairs, nearly all in halides, and a like calculation of neutral oxygen vacancies was 0.8 eV off."}, "notes": ["Charges from +1 to −1 were calculated, in a supercell of 48 atoms whose images lie 10.5 Å apart. There, at one mean-value k-point, away from Γ, VASP relaxed twelve defect structures with PBEsol, and then, with r²SCAN+rVV10, the best at each charge that the defect held. A relaxation stops, often at its first step in the second functional, once it is predicted to gain under 4 meV more in the first or 8 meV in the second, and that gain is counted. One that runs out of steps may have up to 50 meV left. The size correction (after Kumagai and Oba) uses a static permittivity of 10.0 to 11.1 by axis, from our DFT code's perturbation theory with r²SCAN. That functional gives this crystal a direct gap of only 0.22 eV, so the permittivity is a rough one, from a coarse k-mesh that avoids the points of high symmetry.", "H₂ is taken as no richer than at 1000 K and 1 bar, and all else is at 0 K.", "The remaining notes are on the crystal's structure and ground state.", "r²SCAN+rVV10 puts Cu's and Ag's filled d levels too high, so such a compound's gap is typically 0.6 to 1.1 eV too narrow, and can close."], "caution": "Some of these results are doubtful; see the notes after them.", "values": {"host_band_gap_eV": 0.74, "stable_charges": [1, 0], "transition_levels": [{"charges": "+1/0", "above_valence_band_eV": 0.73, "below_conduction_band_eV": 0.01, "kind": "shallow donor"}], "formation_energy_with_fermi_level_at_valence_band_top_eV": {"+1": 0.77, "0": 1.5, "-1": 2.81}, "formation_energy_with_fermi_level_in_mid_gap_eV": 1.14, "growth_for_these_energies": {"favours_the_defect": "most", "chemical_potentials_from_elements_at_0_K_eV": {"H": -0.71}, "in_equilibrium_with": ["H₂ gas at 1000 K and 1 bar"]}}, "structure": {"cell": {"a": 14.222, "b": 4.262, "c": 6.125, "beta": 115.62}, "sites": [["Ag", "2a", 0, 0, 0], ["Cd", "2a", 0.3344, 0, 0.3319], ["In", "2a", 0.6626, 0, 0.6458], ["Se", "2a", 0.1652, 0, 0.9042], ["Se", "2a", 0.4988, 0, 0.2459], ["Se", "2a", 0.831, 0, 0.5826]], "relaxed_in": "r²SCAN+rVV10", "starting_structure": "a calculated one, made by putting other elements into a structure from the Materials Project or the Crystallography Open Database and relaxing it with the learned potential PET-OMat"}, "ground_state": {"method": "r²SCAN+rVV10", "program": "our DFT code", "energy_above_hull_meV_per_atom": 14, "magnetic_order": "none"}, "notes_on_the_results": {"notes": ["Aligned by the mean electrostatic potential, HSE06's valence-band top lies 0.35 eV below r²SCAN+rVV10's, and its conduction-band bottom 0.23 eV above r²SCAN+rVV10's, whose gap is 0.16 eV with the supercell's settings. Unless it is said below, a deep level stays put while those edges move, so its depth changes by that edge's shift.", "The level (+1/0) is shallow: no deeper state of its electron was found by a search that began in PBEsol, and a hydrogen-like model with a calculated band mass of 0.09 free-electron masses binds it by roughly 0.011 eV. No negative state was found to be stable in the gap (though the crossing (+1/−1) lies only 0.28 eV inside the conduction band).", "At a charge of +1, it has 1 Se at 1.54 Å.", "At a charge of −1 it or the atoms near it can rearrange, but the best such structure that was found misses being stable by 0.57 eV where it comes nearest: it has 2 In at 1.93 Å.", "Only its likeliest places were calculated, so a lower one may have been missed. With so narrow a gap in r²SCAN the bands are far from parabolic, so the band mass is rough, and so is a shallow level's depth. Only the nearest neighbours are listed, so longer bonds may be left out."]}, "run_times": {"this_property": ["Our DFT code, r²SCAN single point, 2 runs (6 atoms): 9 s (60 k-points) and 12 s (243 k-points) on 4 vCPUs.", "Our DFT code, r²SCAN single point with band energies, 4 runs (6 atoms, 135 k-points): from 10 s (bands at 5 k-points) to 32 s (bands at 205 k-points) on 4 vCPUs, summing to 80 s.", "Our DFT code, HSE06 single point with band energies, 2 runs (6 atoms, 135 k-points): 2.5 min (bands at 1 k-point) and 3.6 min (bands at 5 k-points) on 16 vCPUs (AMD EPYC).", "Our DFT code, HSE06 single point (6 atoms, 135 k-points): 2.6 min on 16 vCPUs (AMD EPYC).", "Our DFT code, r²SCAN DFPT permittivity and Born charges with their ground state (6 atoms, 48 k-points): 3.6 min on 4 vCPUs (AMD EPYC).", "Our DFT code, r²SCAN DFPT Γ-point phonons with their ground state (6 atoms, 48 k-points): 4.3 min on 16 vCPUs (AMD EPYC).", "pydefect, finite-size charge corrections, 13 runs: 2 to 3 s each on 4 vCPUs, summing to 31 s.", "Its runs, timed or not, include those on the perfect crystal, and any on an element, but not those behind its hull of competing phases."]}}